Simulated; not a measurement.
{"formula": "YAlSe3", "space_group": "Pm", "property": "spin–orbit splittings at the band edges", "method": {"name": "r²SCAN with spin–orbit coupling", "program": "dft", "known_error": "In our tests on 11 semiconductors with no atom heavier than tellurium, r²SCAN's split-off energies were typically 5% under the measured ones (in Carrier and Wei, arXiv:cond-mat/0403409), while its gaps are usually too narrow, and its spin splittings have had only one test against measurement (Sakano et al., arXiv:1205.3005)."}, "notes": ["The bands, and so the gap, were made self-consistent with spin–orbit coupling, with no atom moved.", "Coordinates of k are in the reciprocal axes of the conventional cell.", "The remaining notes are on the crystal's structure and ground state.", "The gap in r²SCAN+rVV10 is typically 20 to 30% too narrow, by our tests."], "structure": {"cell": {"a": 7.256, "b": 3.887, "c": 10.224, "beta": 105.87}, "sites": [["Y", "1a", 0, 0, 0], ["Y", "1a", 0.0009, 0, 0.3758], ["Al", "1b", 0.2121, 0.5, 0.6527], ["Al", "1b", 0.5685, 0.5, 0.0159], ["Se", "1a", 0.3619, 0, 0.5849], ["Se", "1a", 0.6326, 0, 0.1611], ["Se", "1b", 0.127, 0.5, 0.2147], ["Se", "1b", 0.2325, 0.5, 0.8936], ["Se", "1b", 0.7407, 0.5, 0.8547], ["Se", "1b", 0.8812, 0.5, 0.5307]], "relaxed_in": "r²SCAN+rVV10", "starting_structure": "a calculated one from the Alexandria database"}, "values": {"r²SCAN_gap_without_the_coupling_eV": 2.02, "r²SCAN_gap_with_the_coupling_eV": 1.96, "valence_top_at": "near k = (0, 0.14, 0)", "conduction_bottom_at": "Γ", "valence_spin_splitting_meV": 40, "conduction_spin_splitting_meV": 0, "conduction_spin_splitting_coefficient_α_eV_Å": 0.06}, "ground_state": {"method": "r²SCAN+rVV10", "program": "dft", "energy_above_hull_meV_per_atom": 25, "magnetic_order": "none"}, "notes_on_the_results": {"notes": ["Without the coupling, neither edge is a threefold level that lies clear of the other bands, so no split-off energy is given.", "Spins at the valence edge: the band's two branches lie 40 meV apart, with their spins roughly along [1 0 0]. The edge is a valley away from the k-points at which time reversal makes them meet, so it has no linear coefficient. Of such points the band comes nearest to the edge at Γ, 24 meV lower, near which its branches part by 2αk, with α of 0.07 eV Å along [0 1 0], under 0.05 roughly along [0 0 1], and next to nothing at right angles to both.", "Spins at the conduction edge: the band's two branches lie within 1 meV of each other. Near Γ they part by 2αk, with a linear coefficient α of 0.06 eV Å along [0 1 0] and next to nothing across it. The spins keep mostly to one axis, roughly along [2 0 1]. Their component along it makes up 98% of their squared length, with each direction of k weighted by its splitting squared. Rashba's pattern makes up 57% of the spins' squared length, with the same weights."]}, "run_times": {"this_property": ["r²SCAN single point, 2 runs (10 atoms): 10 s (36 k-points) and 22 s (140 k-points) on 4 vCPUs (AMD EPYC).", "r²SCAN single point with band energies (10 atoms, 36 k-points, bands at 92 k-points): 11 s on 16 vCPUs (AMD EPYC).", "r²SCAN single point with band energies, 2 runs (10 atoms, 36 k-points): 15 s (bands at 10 k-points) and 25 s (bands at 42 k-points) on 4 vCPUs (AMD EPYC).", "r²SCAN+SOC single point with band energies (10 atoms, 36 k-points, with a search for the band edges over many further k-points): 45 s on 16 vCPUs (AMD EPYC).", "Together these used 20 vCPU-minutes."]}}